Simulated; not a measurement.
{"series": "Decomposition of M(CH3)3Cl2 in the gas", "what_changes": "the metal M", "about": "These values are gathered from the members' own records, and the series may have further members that aren't given here. A pair of members is compared in the methods that have both. The methods disagree on it if two put it in opposite orders, each by more than any stated margin, and it's otherwise too close to tell if one is within that margin. Signs are counted likewise. A percentage is null where the mean size is within the margin. Agreement between methods doesn't show that they're right.", "quantities": [{"quantity": "log10 of the forward rate per second of the first step of decomposition, or of a ceiling on it, at 300 °C", "methods_and_checks": ["Single points in Gaussian bases in the DFT code, on PBE0-D3(BJ) structures, for the single steps that a search with the learned potential OrbMol-v2 found likeliest. Saddles have transition-state theory's rates, and bonds that break without one a ceiling, from rejoining at every collision. The rates are for 10 Pa of the vapour in 100 Pa of N2, and are forward ones alone, so less is lost where the products rejoin. Surfaces, chains and routes of several steps aren't counted, and can be far faster. Against 5 measured rates of silanes' and aluminium alkyls' eliminations at high pressure, the rates were off by a mean factor of 18.1 in ωB97M-V, 19.8 in PBE0-D3(BJ) and 86.0 in r²SCAN-D4. As free-energy barriers, in ωB97M-V, 8 differences between them of over 0.2 eV (0.68 on average) were 29% off, and 100% had the right sign. So ωB97M-V missed our pass mark (tenfold, with differences under 50% off and 85% right in sign). No transition metal's rate was checked, nor the slowing at low pressure."], "members": [{"member": "Nb(CH3)3Cl2", "note": "In ωB97M-V at 300 °C the fastest is Nb(CH3)3Cl2 → Nb(CH3)2Cl2 + CH3, which has only a ceiling. It's for single molecules, with no oligomer counted. Its own record has doubts.", "ωB97M-V": 2.0, "PBE0-D3(BJ)": 2.0, "r²SCAN-D4": 2.1, "ωB97M(2)": 1.2, "CCSD(T)": 1.4}, {"member": "Ta(CH3)3Cl2", "note": "In ωB97M-V at 300 °C the fastest is Ta(CH3)3Cl2 → Ta(CH2)(CH3)Cl2 + CH4, which has the rate of its saddle. It's for single molecules, with no oligomer counted. Its own record has doubts.", "ωB97M-V": -1.8, "PBE0-D3(BJ)": -0.6, "r²SCAN-D4": -0.5, "ωB97M(2)": -0.9, "CCSD(T)": -0.4}], "agreement": {"margin": 0.5, "all methods": {"on_each_member's_sign": {"agree": 1, "disagree": 0, "too_close_to_tell": 1}, "on_each_pair's_order": {"agree": 1, "disagree": 0}}, "PBE0-D3(BJ) against ωB97M-V": {"on_each_member's_sign": {"agree": 2, "disagree": 0}, "on_each_pair's_order": {"agree": 1, "disagree": 0}, "mean_difference": 0.6, "mean_absolute_difference_as_percent_of_the_mean_size": 31.6, "mean_absolute_difference_in_changes_between_members_as_percent_of_their_mean_size": 31.6}, "r²SCAN-D4 against ωB97M-V": {"on_each_member's_sign": {"agree": 1, "disagree": 0, "too_close_to_tell": 1}, "on_each_pair's_order": {"agree": 1, "disagree": 0}, "mean_difference": 0.7, "mean_absolute_difference_as_percent_of_the_mean_size": 36.8, "mean_absolute_difference_in_changes_between_members_as_percent_of_their_mean_size": 31.6}, "ωB97M(2) against ωB97M-V": {"on_each_member's_sign": {"agree": 2, "disagree": 0}, "on_each_pair's_order": {"agree": 1, "disagree": 0}, "mean_difference": 0.05, "mean_absolute_difference_as_percent_of_the_mean_size": 44.7, "mean_absolute_difference_in_changes_between_members_as_percent_of_their_mean_size": 44.7}, "CCSD(T) against ωB97M-V": {"on_each_member's_sign": {"agree": 1, "disagree": 0, "too_close_to_tell": 1}, "on_each_pair's_order": {"agree": 1, "disagree": 0}, "mean_difference": 0.4, "mean_absolute_difference_as_percent_of_the_mean_size": 52.6, "mean_absolute_difference_in_changes_between_members_as_percent_of_their_mean_size": 52.6}}}]}